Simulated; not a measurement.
{"formula": "BaMg2(AsO4)2", "space_group": "R-3", "property": "quasiparticle band gap", "method": {"name": "G₀W₀ from r²SCAN, without phonons or spin–orbit coupling, but for the values that name the coupling", "program": "dft", "known_error": "In our tests on 11 crystals to which it gave over 7 eV, G₀W₀ from r²SCAN missed the measured band gap by 0.45 eV on average and by up to 0.9, and was too wide in all five oxides and too narrow in three of four fluorides."}, "notes": ["For the gap with spin–orbit coupling, each band edge is moved as the coupling moves it in r²SCAN.", "Excitons absorb light below this gap: by some tens of meV in a covalent semiconductor, by up to several tenths of an eV in an oxide, and by 1 to 4 eV where molecular ions or separate groups, such as NO₂⁻ or VO₄³⁻, hold them.", "The DFT code gives the quasiparticle levels, and our own scripts extrapolate them in plane waves and k-points and interpolate them onto a denser mesh of k-points."], "structure": {"cell": {"a": 5.004, "c": 23.409}, "sites": [["Ba", "3a", 0, 0, 0], ["Mg", "6c", 0, 0, 0.1702], ["As", "6c", 0, 0, 0.4262], ["O", "6c", 0, 0, 0.3553], ["O", "18f", 0.0047, 0.3499, 0.2171]], "relaxed_in": "r²SCAN", "starting_structure": "a calculated one, made by putting other elements into a structure from the Materials Project or the Crystallography Open Database and relaxing it with the learned potential PET-OMat"}, "values": {"band_gap_eV": 7.08, "gap_type": "direct", "valence_top_at": "Γ", "conduction_bottom_at": "Γ", "least_direct_gap_eV": 7.08, "numerical_error_eV": 0.07, "quasiparticle_weight_at_valence_top": 0.79, "quasiparticle_weight_at_conduction_bottom": 0.85, "gap_between_the_same_states_in_r²SCAN_eV": 4.58, "gap_between_the_same_states_with_bare_exchange_eV": 14.6, "band_gap_with_spin_orbit_eV": 7.06, "least_direct_gap_with_spin_orbit_eV": 7.06}, "ground_state": {"method": "r²SCAN", "program": "dft", "energy_above_hull_meV_per_atom": 0, "band_gap_eV": 4.58, "magnetic_order": "none"}, "notes_on_the_results": {"notes": ["On 32 k-points, with the screening and the empty bands cut off at 100 eV, G₀W₀'s gap is an unconverged 6.76 eV. Extrapolating the mesh, from 16 and 32 points, changes that by −0.01 eV. Extrapolating the basis, by runs with harder PAW files and cutoffs of up to 260 eV on a coarser mesh, and by a remainder that is fitted to higher cutoffs in small cells, changes it by +0.33 eV. The numerical error is about ±0.07 eV, mostly from the basis."]}, "run_times": {"this_property": ["G₀W₀@r²SCAN quasiparticle energies with their ground state, 5 runs (13 atoms): from 6 s (4 k-points, 438 bands, 100 eV screening cutoff) to 18 s (32 k-points, 438 bands, 100 eV screening cutoff) on 4 vCPUs (AMD EPYC), summing to 58 s.", "G₀W₀@r²SCAN quasiparticle energies with their ground state (13 atoms, 4 k-points, 1,665 bands, 260 eV screening cutoff): 11 s on 16 vCPUs (AMD EPYC).", "r²SCAN single point with band energies (13 atoms, 64 k-points, bands at 2 k-points): 4 s on 4 vCPUs (AMD EPYC).", "r²SCAN+SOC single point with band energies (13 atoms, 64 k-points, with a search for the band edges over many further k-points): 18 s on 16 vCPUs (Intel Xeon).", "Together these used 12 vCPU-minutes."]}}